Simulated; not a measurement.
{"formula": "AgHg2AlSe4", "space_group": "I-42m", "property": "core-level binding energy in X-ray photoemission", "of": {"line": "Ag 3d5/2"}, "method": {"name": "HSE06 without the valence electrons' spin–orbit coupling, with a core electron taken out of one atom in a supercell of 64 atoms, and the valence electrons relaxed (ΔSCF)", "program": "dft", "known_error": "In our tests without moments, this calculation in HSE06 put 15 measured lines of elements past Ti too low by 0.4 to 2.8 eV, so only differences between one element's crystals should be set against measurements."}, "notes": ["The hole leaves the supercell charged. The DFT code adds 0.19 eV for its periodic images, with the electrons' permittivity of 8.9 to 9.0 that it gives in r²SCAN.", "Counted from the valence band's top, an energy tells as much of that top as of the atom's charge, and a spectrum that is counted from the Fermi level would lie higher.", "The energies are the calculation's own, with no measured line to set their scale. In the supercell, the DFT code's search for a lower state of the electrons was off. Satellites, vibrations and surfaces are left out.", "The remaining notes are on the crystal's structure and ground state.", "r²SCAN+rVV10 puts Cu's and Ag's filled d levels too high, so such a compound's gap is typically 0.6 to 1.1 eV too narrow, and can close."], "structure": {"cell": {"a": 6.065, "c": 11.549}, "sites": [["Ag", "2a", 0, 0, 0], ["Hg", "4d", 0, 0.5, 0.25], ["Al", "2b", 0, 0, 0.5], ["Se", "8i", 0.233, 0.233, 0.3857]], "relaxed_in": "r²SCAN+rVV10", "starting_structure": "a calculated one from the Alexandria database"}, "values": {"binding_energy_from_the_valence_band_top_eV": 364.89, "counted_from": "the valence band's top"}, "ground_state": {"method": "r²SCAN+rVV10", "program": "dft", "energy_above_hull_meV_per_atom": 17, "magnetic_order": "none"}, "notes_on_the_results": {"notes": ["The same calculation in plain r²SCAN gives 367.46 eV. Part of that difference is the core's own, and alike in all of the element's crystals."]}, "run_times": {"this_property": ["HSE06 single point (8 atoms, 72 k-points): 28 s on 16 vCPUs (AMD EPYC).", "r²SCAN DFPT permittivity and Born charges with their ground state (8 atoms, 147 k-points, further k-points of its own for the field's response): 24 s on 16 vCPUs (AMD EPYC).", "pydefect, image-charge correction: 1 s on 4 vCPUs (AMD EPYC).", "HSE06 ΔSCF core-level binding energy from a ground state and a spin-polarised core-hole run (64 atoms, 9 k-points): 60 min on 32 vCPUs (Intel Xeon).", "r²SCAN+rVV10 single point (8 atoms, 72 k-points): 8 s on 4 vCPUs (AMD EPYC).", "r²SCAN single point (8 atoms, 72 k-points): 11 s on 4 vCPUs (AMD EPYC).", "r²SCAN ΔSCF core-level binding energy from a ground state and a spin-polarised core-hole run (64 atoms, 9 k-points): 2.4 min on 16 vCPUs (AMD EPYC).", "Together these used 33 vCPU-hours."]}}